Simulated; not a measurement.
{"formula": "Ba4Mg(CN2)4F2", "space_group": "P2_1/c", "property": "phonon spectrum", "method": {"name": "harmonic phonons by finite displacements in r²SCAN", "program": "The DFT code for the forces and phonopy 4.13 for the interpolation, with our own scripts for the force constants and sums", "known_error": "In our tests of r²SCAN on insulators without moments, the highest optical frequency at Γ, without any longitudinal shift, was typically 1.3% from the measured one (91 crystals) and the entropy at 298 K 1.2% (62), with nine in ten within about 6 and 4%, but one soft polar mode was 30% too low."}, "notes": ["The force constants are from frozen waves at 8 distinct wavevectors, on a superlattice that is at least 16 Å across.", "The LO–TO splitting is from Born charges and ε∞ found by perturbation theory with r²SCAN.", "The optical frequencies at Γ are without the shift of the longitudinal modes.", "The sums over the modes are given whether or not the crystal survives to each temperature, and leave out anharmonicity and thermal expansion.", "An instability between the calculated wavevectors could be missed, as could a weak one to a uniform strain.", "The Debye temperature is that of a Debye spectrum with the same mean frequency, and can lie far from the usual one, which rests on the sound waves.", "The dispersion's lines are in the reciprocal axes of the conventional cell, and run from Γ up to the wave that doubles the primitive cell. A point with * is interpolated, which is least sure for the lowest branches, and can make a real mode imaginary. At ζ = 0 the longitudinal modes have their shift for that direction. Only the lowest and the highest modes are listed, and … stands for the rest.", "Wavevectors q are in the reciprocal axes of the conventional cell.", "The remaining notes are on the crystal's structure and ground state.", "The gap in r²SCAN is typically 20 to 30% too narrow, by our tests."], "values": {"has_imaginary_modes": false, "highest_frequency_cm-1": 2135, "optical_frequencies_at_gamma_cm-1": [50, 59, 67, 69, 69, 75, 77, 81, 81, 89, 89, 91, 92, 95, 98, 101, 106, 111, 117, 124, 125, 126, 130, 131, 144, 146, 147, 153, 154, 159, 165, 167, 167, 170, 176, 177, 182, 187, 190, 191, 193, 198, 203, 203, 207, 217, 218, 225, 226, 230, 234, 235, 236, 237, 243, 244, 246, 247, 249, 249, 255, 257, 262, 270, 270, 274, 289, 289, 293, 294, 294, 300, 312, 315, 322, 326, 329, 342, 350, 656, 656, 658, 659, 659, 660, 660, 663, 676, 676, 680, 681, 682, 682, 683, 683, 1302, 1302, 1302, 1303, 1326, 1327, 1327, 1328, 2026, 2034, 2046, 2049, 2079, 2096, 2100, 2110], "highest_longitudinal_frequency_at_gamma_cm-1": 2135, "frequencies_at_zone_boundary_cm-1": {"q = (1/2, 0, 0)": [44, 44, 46, 48, 48, 64, 66, 70, 78, 78, 82, 88, 90, 91, 93, 94, 95, 98, 99, 99, 109, 112, 112, 116, 126, 126, 142, 143, 144, 148, 150, 152, 153, 162, 167, 176, 179, 180, 187, 189, 192, 192, 196, 196, 198, 199, 203, 209, 212, 222, 224, 228, 234, 236, 239, 239, 240, 241, 242, 243, 247, 249, 255, 255, 255, 262, 278, 278, 278, 287, 290, 294, 298, 300, 314, 315, 323, 325, 328, 337, 348, 350, 656, 656, 659, 659, 660, 660, 662, 662, 676, 676, 680, 680, 682, 683, 683, 683, 1302, 1302, 1303, 1303, 1326, 1327, 1327, 1328, 2034, 2034, 2038, 2049, 2096, 2096, 2112, 2126], "q = (1/2, 1/2, 1/2)": [46, 46, 60, 60, 63, 63, 67, 67, 72, 72, 78, 78, 80, 80, 93, 93, 100, 100, 105, 105, 112, 112, 122, 122, 124, 124, 143, 143, 143, 143, 151, 151, 165, 165, 166, 166, 175, 175, 178, 178, 190, 190, 191, 191, 200, 200, 202, 202, 211, 211, 226, 226, 235, 235, 240, 240, 245, 245, 246, 246, 254, 254, 256, 256, 260, 260, 268, 268, 284, 284, 299, 299, 305, 305, 311, 311, 315, 315, 324, 324, 369, 369, 656, 656, 659, 659, 660, 660, 661, 661, 676, 676, 681, 681, 682, 682, 683, 683, 1302, 1302, 1303, 1303, 1326, 1326, 1328, 1328, 2041, 2041, 2049, 2049, 2068, 2068, 2129, 2129], "q = (0, 1/2, 0)": [46, 46, 52, 52, 70, 70, 73, 73, 80, 80, 81, 81, 83, 83, 87, 87, 91, 91, 110, 110, 114, 114, 128, 128, 139, 139, 141, 141, 150, 150, 152, 152, 154, 154, 163, 163, 172, 172, 180, 180, 184, 184, 189, 189, 202, 202, 210, 210, 215, 215, 225, 225, 233, 233, 237, 237, 242, 242, 247, 247, 248, 248, 255, 255, 265, 265, 275, 275, 283, 283, 294, 294, 297, 297, 309, 309, 313, 313, 335, 335, 368, 368, 656, 656, 658, 658, 660, 660, 661, 661, 676, 676, 682, 682, 682, 682, 683, 683, 1302, 1302, 1303, 1303, 1326, 1326, 1328, 1328, 2030, 2030, 2067, 2067, 2069, 2069, 2124, 2124], "q = (0, 1/2, 1/2)": [46, 46, 48, 48, 64, 64, 64, 64, 74, 74, 81, 81, 90, 90, 91, 91, 104, 104, 107, 107, 113, 113, 121, 121, 123, 123, 142, 142, 147, 147, 149, 149, 159, 159, 165, 165, 173, 173, 179, 179, 188, 188, 189, 189, 199, 199, 208, 208, 217, 217, 219, 219, 233, 233, 243, 243, 246, 246, 247, 247, 252, 252, 254, 254, 263, 263, 268, 268, 292, 292, 298, 298, 301, 301, 307, 307, 318, 318, 319, 319, 369, 369, 657, 657, 658, 658, 660, 660, 661, 661, 676, 676, 681, 681, 682, 682, 683, 683, 1302, 1302, 1303, 1303, 1326, 1326, 1328, 1328, 2033, 2033, 2063, 2063, 2068, 2068, 2125, 2125], "q = (0, 0, 1/2)": [51, 51, 55, 55, 68, 68, 72, 72, 76, 76, 82, 82, 85, 85, 88, 88, 94, 94, 109, 109, 118, 118, 123, 123, 133, 133, 143, 143, 147, 147, 151, 151, 157, 157, 163, 163, 172, 172, 181, 181, 192, 192, 194, 194, 200, 200, 209, 209, 217, 217, 224, 224, 230, 230, 232, 232, 240, 240, 244, 244, 249, 249, 258, 258, 268, 268, 273, 273, 278, 278, 298, 298, 306, 306, 308, 308, 314, 314, 329, 329, 367, 367, 657, 657, 658, 658, 660, 660, 662, 662, 676, 676, 681, 681, 682, 682, 683, 683, 1302, 1302, 1302, 1302, 1326, 1326, 1328, 1328, 2029, 2029, 2062, 2062, 2068, 2068, 2126, 2126], "q = (1/2, 0, 1/2)": [51, 51, 57, 57, 70, 70, 73, 73, 77, 77, 80, 80, 82, 82, 93, 93, 95, 95, 100, 100, 118, 118, 124, 124, 132, 132, 139, 139, 145, 145, 150, 150, 156, 156, 166, 166, 179, 179, 187, 187, 188, 188, 194, 194, 197, 197, 205, 205, 209, 209, 224, 224, 230, 230, 234, 234, 242, 242, 244, 244, 252, 252, 263, 263, 265, 265, 271, 271, 285, 285, 295, 295, 304, 304, 308, 308, 321, 321, 326, 326, 364, 364, 656, 656, 659, 659, 659, 659, 662, 662, 676, 676, 681, 681, 682, 682, 683, 683, 1302, 1302, 1303, 1303, 1326, 1326, 1328, 1328, 2034, 2034, 2057, 2057, 2069, 2069, 2126, 2126], "q = (1/2, 1/2, 0)": [51, 51, 64, 64, 68, 68, 69, 69, 72, 72, 78, 78, 85, 85, 92, 92, 95, 95, 109, 109, 115, 115, 127, 127, 133, 133, 137, 137, 146, 146, 148, 148, 153, 153, 168, 168, 176, 176, 184, 184, 193, 193, 195, 195, 199, 199, 201, 201, 210, 210, 224, 224, 229, 229, 234, 234, 240, 240, 246, 246, 252, 252, 259, 259, 264, 264, 266, 266, 284, 284, 294, 294, 309, 309, 314, 314, 326, 326, 334, 334, 350, 350, 656, 656, 659, 659, 660, 660, 661, 661, 676, 676, 681, 681, 682, 682, 683, 683, 1302, 1302, 1303, 1303, 1326, 1326, 1328, 1328, 2034, 2034, 2056, 2056, 2070, 2070, 2128, 2128]}, "dispersion_cm-1": {"(ζ, 0, 0)": {"ζ = 0": [0, 0, 0, 50, 59, 67, 69, 69, 75, 77, 81, 81, 89, 89, 91, 92, 95, "…", 2049, 2096, 2096, 2110, 2127], "ζ = 1/4*": [24, 26, 48, 48, 57, 63, 65, 70, 71, 78, 80, 84, 88, 90, 92, "…", 2049, 2095, 2096, 2111, 2127], "ζ = 1/2": [44, 44, 46, 48, 48, 64, 66, 70, 78, 78, 82, 88, 90, 91, 93, "…", 2049, 2096, 2096, 2112, 2126]}, "(0, ζ, 0)": {"ζ = 0": [0, 0, 0, 50, 59, 67, 69, 69, 76, 77, 81, 82, 89, 89, 91, 93, 95, "…", 2055, 2079, 2100, 2110, 2127], "ζ = 1/4*": [24, 29, 43, 58, 65, 66, 70, 72, 73, 79, 81, 82, 84, 86, 88, "…", 2059, 2076, 2088, 2118, 2127], "ζ = 1/2": [46, 46, 52, 52, 70, 70, 73, 73, 80, 80, 81, 81, 83, 83, 87, 87, 91, 91, 110, 110, 114, 114, 128, 128, 139, 139, 141, 141, 150, 150, "…", 1328, 1328, 2030, 2030, 2067, 2067, 2069, 2069, 2124, 2124]}, "(0, 0, ζ)": {"ζ = 0": [0, 0, 0, 50, 59, 67, 69, 69, 75, 77, 81, 81, 89, 89, 91, 92, 95, "…", 2049, 2080, 2096, 2110, 2133], "ζ = 1/4*": [27, 31, 46, 60, 64, 66, 69, 71, 73, 74, 77, 84, 86, 89, 91, "…", 2054, 2075, 2085, 2118, 2131], "ζ = 1/2": [51, 51, 55, 55, 68, 68, 72, 72, 76, 76, 82, 82, 85, 85, 87, 87, 94, 94, 109, 109, 118, 118, 123, 123, 133, 133, 143, 143, 147, 147, "…", 1328, 1328, 2029, 2029, 2062, 2062, 2068, 2068, 2127, 2127]}}, "density_of_states": {"bin_width_cm-1": 200, "percent_of_modes": [40, 32, 0, 14, 0, 0, 7, 0, 0, 0, 7]}, "mean_frequency_cm-1": 466, "mean_frequency_by_element_cm-1": {"Ba": 98, "Mg": 276, "C": 865, "N": 535, "F": 228}, "debye_temperature_of_the_mean_frequency_K": 895, "widest_gap_cm-1": 698, "branch_groups": [{"branches": 82, "range_cm-1": [0, 389], "kinetic_energy_percent": {"N": 40, "Ba": 29, "F": 15}}, {"branches": 8, "range_cm-1": [656, 663], "kinetic_energy_percent": {"C": 71, "N": 29}}, {"branches": 8, "range_cm-1": [676, 683], "kinetic_energy_percent": {"C": 72, "N": 27}}, {"branches": 4, "range_cm-1": [1301, 1304], "kinetic_energy_percent": {"N": 100}}, {"branches": 4, "range_cm-1": [1326, 1328], "kinetic_energy_percent": {"N": 100}}, {"branches": 6, "range_cm-1": [2026, 2100], "kinetic_energy_percent": {"C": 70, "N": 30}}, {"branches": 2, "range_cm-1": [2110, 2135], "kinetic_energy_percent": {"C": 69, "N": 31}}], "zero_point_energy_meV_per_atom": 86.7, "vibrational_free_energy_meV_per_atom": {"50 K": 86, "100 K": 84, "200 K": 71, "298 K": 51, "600 K": -46, "1000 K": -227}, "vibrational_entropy_J_per_K_mol_atoms": {"50 K": 2.3, "100 K": 7.4, "200 K": 16.6, "298 K": 23.4, "600 K": 37.4, "1000 K": 48.9}, "isochoric_heat_capacity_J_per_K_mol_atoms": {"50 K": 4.6, "100 K": 10.3, "200 K": 15.8, "298 K": 18.3, "600 K": 21.5, "1000 K": 23.2}, "isochoric_specific_heat_at_298_K_J_per_g_K": 0.45, "mean_on_site_force_constant_N_per_m": {"Ba": 95, "Mg": 120, "C": 870, "N": 479, "F": 62}, "rms_displacement_along_one_axis_at_298_K_Å": {"Ba": 0.098, "Mg": 0.095, "C": 0.096, "N": 0.121, "F": 0.113}, "rms_displacement_along_one_axis_at_0_K_Å": {"Ba": 0.039, "Mg": 0.055, "C": 0.058, "N": 0.069, "F": 0.066}, "rms_displacement_by_axis_at_298_K_Å": {"Ba": {"a": 0.094, "b": 0.099, "c": 0.099}, "Mg": {"a": 0.099, "b": 0.094, "c": 0.093}, "C": {"a": 0.094, "b": 0.097, "c": 0.098}, "N": {"a": 0.117, "b": 0.125, "c": 0.124}, "F": {"a": 0.115, "b": 0.111, "c": 0.112}}}, "structure": {"cell": {"a": 8.393, "b": 8.571, "c": 8.431, "beta": 109.19}, "sites": [["Ba", "4e", 0.2571, 0.1731, 0.7578], ["Ba", "4e", 0.2884, 0.6673, 0.9124], ["Mg", "2a", 0, 0, 0], ["C", "4e", 0.0068, 0.6439, 0.1446], ["C", "4e", 0.4242, 0.0552, 0.1597], ["N", "4e", 0.0014, 0.0427, 0.2555], ["N", "4e", 0.0136, 0.7481, 0.0473], ["N", "4e", 0.2821, 0.0024, 0.0897], ["N", "4e", 0.4362, 0.6122, 0.2674], ["F", "4e", 0.3707, 0.1298, 0.4981]], "relaxed_in": "r²SCAN", "starting_structure": "a calculated one from the Materials Project"}, "ground_state": {"method": "r²SCAN", "program": "dft", "energy_above_hull_meV_per_atom": 0, "magnetic_order": "none"}, "notes_on_the_results": {"notes": ["The zone's boundary is listed only where a wave doubles the cell. The softest mode there has 73% of its kinetic energy on Ba and 20% on N. N moves furthest."]}, "run_times": {"this_property": ["r²SCAN single point, 267 runs: from 18 s (38 atoms, 32 k-points) to 89 s (76 atoms, 16 k-points) on 16 vCPUs, summing to 2.7 h.", "r²SCAN DFPT permittivity and Born charges with their ground state (38 atoms, 3×3×3 k-mesh, further k-points of its own for the field's response): 38 s on 16 vCPUs (AMD EPYC).", "phonopy, phonon spectrum and thermal properties from given force constants (38 atoms): 11 s on 4 vCPUs (AMD EPYC).", "phonopy, phonon density of states from given force constants (38 atoms): 4 s on 4 vCPUs (AMD EPYC).", "phonopy, phonon dispersion from given force constants (38 atoms): 3 s on 4 vCPUs (AMD EPYC).", "Together these used 43 vCPU-hours."]}}